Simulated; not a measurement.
{"formula": "Pb6LaO7Cl", "space_group": "C2/m", "property": "electric field gradients and quadrupole couplings", "method": {"name": "r²SCAN+rVV10", "program": "dft", "known_error": "In our tests on 74 crystals, 83 quadrupole couplings of various elements lay typically 10% from the measured ones, and within 25% four times in five, though small ones can be far off."}, "notes": ["The gradients are for atoms at rest. Vzz is the tensor's principal value of largest size. A coupling is the size of eQVzz/h, for the isotope's tabulated quadrupole moment Q (Stone, IAEA, INDC(NDS)-0833, 2021). A site's number counts its element's sites in the structure's order.", "Spin–orbit coupling is left out, which can move the gradients at and beside Pb. In our tests it moved some heavy elements' by next to nothing, and Bi's in Bi₂Se₃ by over half.", "The remaining notes are on the crystal's structure and ground state.", "The gap in r²SCAN+rVV10 is typically 20 to 30% too narrow, by our tests."], "caution": "Some of these results are doubtful; see the notes after them.", "structure": {"cell": {"a": 18.389, "b": 8.098, "c": 9.378, "beta": 118.43}, "sites": [["Pb", "4i", 0.0487, 0, 0.8219], ["Pb", "4i", 0.2013, 0, 0.2811], ["Pb", "4i", 0.3443, 0, 0.78], ["Pb", "4i", 0.4426, 0, 0.2402], ["Pb", "8j", 0.1275, 0.236, 0.5466], ["La", "4e", 0.25, 0.25, 0], ["O", "4i", 0.1774, 0, 0.0314], ["O", "4i", 0.3326, 0, 0.0062], ["O", "4i", 0.3479, 0, 0.3746], ["O", "8j", 0.1048, 0.2206, 0.7538], ["O", "8j", 0.2427, 0.2821, 0.27], ["Cl", "4g", 0, 0.274, 0]], "relaxed_in": "r²SCAN+rVV10", "starting_structure": "a measured one from the Crystallography Open Database"}, "values": {"sites": {"Pb1": {"Vzz_1e21_V_per_m2": -32.4, "asymmetry": 0.65}, "Pb2": {"Vzz_1e21_V_per_m2": -44.7, "asymmetry": 0.29}, "Pb3": {"Vzz_1e21_V_per_m2": -35.7, "asymmetry": 0.6}, "Pb4": {"Vzz_1e21_V_per_m2": -50.9, "asymmetry": 0.62}, "Pb5": {"Vzz_1e21_V_per_m2": -49.0, "asymmetry": 0.31}, "La": {"Vzz_1e21_V_per_m2": 5.68, "asymmetry": 0.35, "isotope": "139La", "quadrupole_coupling_size_MHz": 28.3, "highest_NQR_line_MHz": 5.99}, "O1": {"Vzz_1e21_V_per_m2": -5.36, "asymmetry": 0.9, "isotope": "17O", "quadrupole_coupling_size_MHz": 3.32, "highest_NQR_line_MHz": 0.893}, "O2": {"Vzz_1e21_V_per_m2": -5.52, "asymmetry": 0.86, "isotope": "17O", "quadrupole_coupling_size_MHz": 3.41, "highest_NQR_line_MHz": 0.925}, "O3": {"Vzz_1e21_V_per_m2": -3.48, "asymmetry": 0.51, "isotope": "17O", "quadrupole_coupling_size_MHz": 2.16, "highest_NQR_line_MHz": 0.618}, "O4": {"Vzz_1e21_V_per_m2": -4.74, "asymmetry": 0.39, "isotope": "17O", "quadrupole_coupling_size_MHz": 2.94, "highest_NQR_line_MHz": 0.857}, "O5": {"Vzz_1e21_V_per_m2": -4.85, "asymmetry": 0.48, "isotope": "17O", "quadrupole_coupling_size_MHz": 3.0, "highest_NQR_line_MHz": 0.865}, "Cl": {"Vzz_1e21_V_per_m2": -0.51, "asymmetry": 0.81, "Vzz_axis": "at 65° to its shortest bond (to Pb)", "isotope": "35Cl", "quadrupole_coupling_size_MHz": 1.0, "highest_NQR_line_MHz": 0.555}}}, "ground_state": {"method": "r²SCAN+rVV10", "program": "dft", "energy_above_hull_meV_per_atom": 3, "magnetic_order": "none"}, "notes_on_the_results": {"notes": ["By Löwdin's projections, Cl's p orbital along the axis of Vzz holds 1.86 electrons, and the two across it 1.83 each on average. These counts move charge from anions to cations, so they compare only between sites with like neighbours, and to about 0.03 electron. In our tests an imbalance of under 0.2 electron followed the gradient poorly.", "We haven't compared a gradient at Pb1, Pb2, Pb3, Pb4 and Pb5 with measurement, so the known error doesn't cover it.", "Where the asymmetry is near 1, Vzz's sign and axis say little."]}, "run_times": {"this_property": ["r²SCAN+rVV10 single point with electric field gradients (30 atoms, 72 k-points): 27 s on 16 vCPUs (AMD EPYC).", "r²SCAN+rVV10 single point (30 atoms, 72 k-points): 41 s on 16 vCPUs (AMD EPYC).", "Together these used 18 vCPU-minutes."]}}